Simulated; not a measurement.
{"formula": "Ti3P", "space_group": "I-4", "property": "electric field gradients and quadrupole couplings", "method": {"name": "r²SCAN", "program": "dft", "known_error": "In our tests on 74 crystals, 83 quadrupole couplings of various elements lay typically 10% from the measured ones, and within 25% four times in five, though small ones can be far off."}, "notes": ["The gradients are for atoms at rest. Vzz is the tensor's principal value of largest size. A coupling is the size of eQVzz/h, for the isotope's tabulated quadrupole moment Q (Stone, IAEA, INDC(NDS)-0833, 2021). A site's number counts its element's sites in the structure's order."], "caution": "Some of these results are doubtful; see the notes after them.", "values": {"sites": {"Ti1": {"Vzz_1e21_V_per_m2": -3.89, "asymmetry": 0.29, "Vzz_axis": "at 50° to its shortest bond (to P)", "isotope": "49Ti", "quadrupole_coupling_size_MHz": 23.3, "highest_NQR_line_MHz": 4.94}, "Ti2": {"Vzz_1e21_V_per_m2": -2.89, "asymmetry": 0.99, "isotope": "49Ti", "quadrupole_coupling_size_MHz": 17.2, "highest_NQR_line_MHz": 3.31}, "Ti3": {"Vzz_1e21_V_per_m2": -2.26, "asymmetry": 0.54, "Vzz_axis": "at 86° to its shortest bond (to P)", "isotope": "49Ti", "quadrupole_coupling_size_MHz": 13.5, "highest_NQR_line_MHz": 2.81}, "P": {"Vzz_1e21_V_per_m2": 1.48, "asymmetry": 0.44}}}, "structure": {"cell": {"a": 9.967, "c": 4.946}, "sites": [["Ti", "8g", 0.0285, 0.1388, 0.2277], ["Ti", "8g", 0.0816, 0.6091, 0.0194], ["Ti", "8g", 0.1805, 0.717, 0.4998], ["P", "8g", 0.0409, 0.2079, 0.7226]], "relaxed_in": "r²SCAN", "starting_structure": "a calculated one from the Alexandria database"}, "ground_state": {"method": "r²SCAN", "program": "dft", "energy_above_hull_meV_per_atom": 16, "magnetic_order": "none"}, "notes_on_the_results": {"notes": ["At P, a coarser mesh of k-points may change the gradient by up to a quarter, or by 0.04 × 10²¹ V/m² where it is small.", "Where the asymmetry is near 1, Vzz's sign and axis say little.", "The remaining notes are on the crystal's structure and ground state.", "The crystal lies 16 meV per atom above another structure of this formula, one from the Materials Project in space group P4_2/n."]}, "run_times": {"this_property": ["r²SCAN single point with electric field gradients, 2 runs (16 atoms): 15 s (375 k-points) and 31 s (1,029 k-points) on 16 vCPUs (AMD EPYC)."]}}